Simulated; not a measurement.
{"formula": "HgBeS2", "space_group": "Cm", "property": "band gap under pressure", "method": {"name": "r²SCAN, from cells of slightly less and more volume with the shape and atoms relaxed, at 0 K", "program": "dft", "known_error": "In our tests of r²SCAN on nine mostly stiff crystals without moments, the gap's dE/d ln V was on average 1.0 eV from the measured one and its dE/dP 7 meV per GPa, though a soft crystal's error per GPa can be many times that."}, "notes": ["The slopes leave out spin–orbit coupling, which can change them.", "The remaining notes are on the crystal's structure and ground state.", "The gap in r²SCAN is typically 20 to 30% too narrow, by our tests."], "structure": {"cell": {"a": 12.43, "b": 3.705, "c": 6.781, "beta": 98.11}, "sites": [["Hg", "2a", 0, 0, 0], ["Hg", "2a", 0.2387, 0, 0.713], ["Be", "2a", 0.4894, 0, 0.4629], ["Be", "2a", 0.7501, 0, 0.2336], ["S", "2a", 0.2088, 0, 0.075], ["S", "2a", 0.4451, 0, 0.7473], ["S", "2a", 0.66, 0, 0.4761], ["S", "2a", 0.9224, 0, 0.3217]], "relaxed_in": "r²SCAN", "starting_structure": "a calculated one from the Alexandria database"}, "values": {"gap_slope_with_pressure_meV_per_GPa": 25.8, "gap_slope_with_log_volume_eV": -1.9, "least_direct_gap_slope_with_log_volume_eV": -1.9, "hydrostatic_bulk_modulus_GPa": 73.4}, "ground_state": {"method": "r²SCAN", "program": "dft", "energy_above_hull_meV_per_atom": 78, "band_gap_eV": 1.49, "band_gap_with_spin_orbit_eV": 1.48, "magnetic_order": "none"}, "notes_on_the_results": {"notes": ["With 2% less and more volume (steps of 0.02 in ln V), and the shape and atoms relaxed, the pressure changes by +1.53 and −1.41 GPa, which is a bulk modulus of 73.4 GPa. Each 1% of volume changes a by 0.36%, b by 0.44% and c by 0.21%, and the angles too.", "The r²SCAN gap changes by +37 meV when squeezed and by −38 meV when stretched, so dE/d ln V is −1.90 eV and dE/dP is 25.8 meV per GPa.", "The gap stays direct, so the least direct gap has nearly the same slope."]}, "run_times": {"this_property": ["r²SCAN relaxation in a fixed cell, 7 runs (8 atoms, 270 k-points): from 11 s (3 steps) to 16 s (4 steps) on 16 vCPUs (AMD EPYC), summing to 95 s.", "r²SCAN single point with band energies, 3 runs (8 atoms, 60 k-points, bands at 42 k-points): 8 to 9 s each on 4 vCPUs (AMD EPYC), summing to 26 s.", "Together these used 27 vCPU-minutes."]}}